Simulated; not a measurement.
{"formula": "KYGeSe3", "space_group": "P2_1/m", "property": "band gap", "method": {"name": "HSE06, without phonons or spin–orbit coupling, but for the values that name the coupling", "program": "dft", "known_error": "In our tests on 150 semiconductors to which it gave 1 to 4 eV, HSE06 missed the measured gap by 0.3 eV on average, and was up to about 1 eV too narrow in ionic ones."}, "notes": ["HSE06's band edges were sought on its k-mesh, at points where the ground state's bands lie at or near their edges, and where its own levels pointed to a narrower gap. So a place that symmetry doesn't fix is usually taken from those bands, and is only rough.", "Coordinates of k are in the reciprocal axes of the conventional cell."], "structure": {"cell": {"a": 8.449, "b": 4.006, "c": 10.829, "beta": 108.07}, "sites": [["K", "2e", 0.2346, 0.25, 0.281], ["Y", "2e", 0.6386, 0.25, 0.1571], ["Ge", "2e", 0.1271, 0.25, 0.5562], ["Se", "2e", 0.1038, 0.25, 0.7761], ["Se", "2e", 0.609, 0.25, 0.8904], ["Se", "2e", 0.6653, 0.25, 0.4293]], "relaxed_in": "r²SCAN+rVV10", "starting_structure": "a calculated one from the Alexandria database"}, "values": {"band_gap_eV": 1.5, "gap_type": "indirect", "valence_top_at": "near k = (0.47, 0.11, −0.44)", "conduction_bottom_at": "Γ", "least_direct_gap_eV": 1.58, "least_direct_gap_at": "Γ", "band_gap_with_spin_orbit_eV": 1.48}, "ground_state": {"method": "r²SCAN+rVV10", "program": "dft", "energy_above_hull_meV_per_atom": 34, "band_gap_eV": 1.18, "magnetic_order": "none"}, "notes_on_the_results": {"notes": ["The gap with spin–orbit coupling is HSE06's, less the 0.02 eV that the coupling takes from the gap in r²SCAN on this structure."]}, "run_times": {"this_property": ["HSE06 single point with band energies (12 atoms, 48 k-points, bands at 3 k-points): 40 s on 16 vCPUs (Intel Xeon).", "r²SCAN single point, 2 runs (12 atoms): 14 s (30 k-points) and 32 s (120 k-points) on 4 vCPUs (Intel Xeon).", "r²SCAN single point with band energies (12 atoms, 30 k-points, bands at 72 k-points): 17 s on 16 vCPUs (Intel Xeon).", "r²SCAN single point with band energies, 2 runs (12 atoms, 30 k-points): 17 s (bands at 15 k-points) and 24 s (bands at 29 k-points) on 4 vCPUs (Intel Xeon).", "r²SCAN+SOC single point with band energies (12 atoms, 30 k-points, with a search for the band edges over many further k-points): 23 s on 16 vCPUs (Intel Xeon).", "Together these used 27 vCPU-minutes.", "Of these, the runs added for a study of the band edges with spin–orbit coupling (methods run: r²SCAN, r²SCAN+SOC) used 16 vCPU-minutes.", "A calculation may also rest on runs that weren't added for it."]}}